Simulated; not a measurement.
{"formula": "CrTaO4", "space_group": "I4_1md", "property": "quasiparticle band gap", "method": {"name": "G₀W₀ from r²SCAN, without phonons or spin–orbit coupling, but for the values that name the coupling", "program": "VASP 6.6.1", "known_error": "In our tests on 16 magnetic insulators of 3d metals, G₀W₀ from r²SCAN missed the measured gap, mostly an optical one, by 0.35 eV on average and by 1.1 at worst, and was usually too narrow."}, "notes": ["The d orbitals of Cr are filled as in the ground state, but neither r²SCAN nor G₀W₀ has a U.", "Whether the gap is direct is judged in the zone of the magnetic cell, which is twice as large as the crystal's primitive cell and folds its bands.", "Excitations within a partly filled d shell can absorb light far below this gap.", "VASP gives the quasiparticle levels, in the ground state's magnetic order, and our own scripts extrapolate them in k-points and basis and interpolate them between k-points.", "The remaining notes are on the crystal's structure and ground state.", "r²SCAN+U can choose the wrong magnetic order, or give one to a crystal that really has none."], "caution": "Some of these results are doubtful; see the notes after them.", "values": {"band_gap_eV": 3.42, "gap_type": "indirect, but nearly direct", "least_direct_gap_eV": 3.44, "numerical_error_eV": 0.18, "band_gap_with_spin_orbit_eV": 3.4, "band_gap_in_r²SCAN_eV": 2.24, "quasiparticle_weight_at_valence_top": 0.71, "quasiparticle_weight_at_conduction_bottom": 0.75}, "measured": ["Measured on CrTaO4 (alloy, P42/mnm): band gap 2.82 eV (UV-vis diffuse reflectance)."], "structure": {"cell": {"a": 6.583, "c": 6.034}, "sites": [["Cr", "4a", 0, 0, 0], ["Ta", "4a", 0, 0, 0.4897], ["O", "8b", 0, 0.1958, 0.7503], ["O", "8b", 0, 0.1982, 0.2559]], "relaxed_in": "r²SCAN+U (U = 1 eV on Cr)", "starting_structure": "a calculated one from the Materials Project"}, "ground_state": {"method": "r²SCAN+U", "program": "our DFT code", "energy_above_hull_meV_per_atom": 0, "band_gap_eV": 2.64, "band_gap_with_spin_orbit_eV": 2.63, "magnetic_order": "antiferromagnetic"}, "notes_on_the_results": {"notes": ["Other k-points, in another valley or along a flat band, lie so near an edge in energy that whether the gap is direct is too close to tell.", "By their charge within the atoms' spheres, at the nearest k-points that were calculated, the states at the top are 63% Cr d and 25% O p, and those at the bottom 47% Cr d and 32% Ta d. In these runs r²SCAN's own gap is 2.24 eV. The electrons' permittivity ε∞, in the RPA on r²SCAN's orbitals, is 5.5 on the finest mesh. The quasiparticles' weights Z are 0.71 at the top and 0.75 at the bottom.", "Convergence: meshes of 3 and 8 k-points, with the screening and the empty bands cut off at 100 eV, put the two edge states 3.56 eV apart. Extrapolating the mesh changes that by −0.01 eV, and extrapolating the basis by −0.13 eV. These steps are numerical, and only their sum is G₀W₀'s gap. The basis's effect was found on a coarse mesh, in the chemical cell with parallel spins, with cutoffs of up to 400 eV, and carried to these states by a fit on their orbitals. The gap's numerical error is about ±0.18 eV, mostly from the basis.", "With spin–orbit coupling and the spins along c, the gap is 3.40 eV. The shifts are those of like states in PBEsol+U, at the edges' k-points and others near them in energy. They are found in a fixed potential, so any reordering of the d orbitals is left out. Self-consistent r²SCAN+U was tried first, but didn't finish, or didn't reach this state or find its like levels.", "The remaining notes are on the crystal's structure and ground state.", "Only estimates put some other structures of this formula higher, so one may still be lower. They rest partly on a stored DFT result in our DFT code's r²SCAN+U+rVV10, shifted by a fit to the scale of our DFT code's r²SCAN+U, and partly on a structure that a learned potential relaxed, and DFT didn't."]}, "run_times": {"this_property": ["Our DFT code, r²SCAN+U single point with band energies (24 atoms, 180 k-points, bands at 1 k-point, spin-polarised): 17 s on 16 vCPUs (AMD EPYC)."]}}